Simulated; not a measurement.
{"formula": "Sr2MgUO6", "space_group": "P2_1/c", "property": "band gap", "method": {"name": "HSE06, without phonons or spin–orbit coupling, but for the values that name the coupling", "program": "dft", "known_error": "In our three tests on gaps that end in an empty f level, HSE06 without spin–orbit coupling lay 0 to 1.1 eV above the measured optical gap."}, "notes": ["The change that spin–orbit coupling makes to the gap is from HSE06 made self-consistent with it.", "Coordinates of k are in the reciprocal axes of the conventional cell."], "values": {"band_gap_eV": 4.04, "gap_type": "direct", "valence_top_at": "zone-boundary point k = (0.5, 0, 0)", "conduction_bottom_at": "zone-boundary point k = (0.5, 0, 0)", "least_direct_gap_eV": 4.04, "band_gap_with_spin_orbit_eV": 3.73, "gap_type_with_spin_orbit": "indirect, but nearly direct", "least_direct_gap_with_spin_orbit_eV": 3.74}, "structure": {"cell": {"a": 5.789, "b": 5.823, "c": 10.009, "beta": 125.16}, "sites": [["Sr", "4e", 0.2412, 0.0332, 0.7487], ["Mg", "2a", 0, 0, 0], ["U", "2d", 0.5, 0, 0.5], ["O", "4e", 0.1779, 0.2122, 0.462], ["O", "4e", 0.2468, 0.7167, 0.4592], ["O", "4e", 0.3268, 0.0186, 0.2518]], "relaxed_in": "r²SCAN", "starting_structure": "a calculated one from the Materials Project"}, "ground_state": {"method": "r²SCAN", "program": "dft", "energy_above_hull_meV_per_atom": 9, "band_gap_eV": 2.38, "band_gap_with_spin_orbit_eV": 2.09, "magnetic_order": "none"}, "run_times": {"this_property": ["HSE06 single point with band energies, 2 runs (20 atoms): 61 s (18 k-points, bands at 2 k-points) and 2.7 min (36 k-points, bands at 9 k-points) on 16 vCPUs (AMD EPYC).", "HSE06+SOC single point with band energies (20 atoms, 18 k-points, bands at 2 k-points): 4.5 min on 32 vCPUs (AMD EPYC).", "Together these used 3.4 vCPU-hours."]}}